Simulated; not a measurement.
{"formula": "C18H12F4MnN2O6", "space_group": "P-1", "property": "effective masses", "method": {"name": "r²SCAN+rVV10 without spin–orbit coupling or phonons, as the bare bands' conductivity masses, averaged over each edge's carriers at 300 K", "program": "The DFT code and BoltzTraP2 26.3.1", "known_error": "We have no test on magnets or on bands as narrow as its electrons' and holes', whose masses depend strongly on the functional, and whose real carriers often hop as small polarons."}, "notes": ["A carrier's mass is the harmonic mean over directions.", "The distance to the next band is the least at one k-point, among the states within 0.1 eV of the edge.", "A density-of-states mass is that of one band with both spins which would hold as many carriers.", "The moments are held in their order, which a real crystal may have lost at 300 K. Another order, even of nearly the same energy, can halve or double a heavy mass.", "Values are capped at 50 mₑ. A heavier mass is only rough, and the interpolation's noise can make it far too light.", "Coordinates of k are in the reciprocal axes of the conventional cell.", "The remaining notes are on the crystal's structure and ground state.", "Without a U, the gap in r²SCAN+rVV10 of a compound with moments on an open d shell can be several times too narrow.", "r²SCAN+rVV10 can choose the wrong magnetic order, or give one to a crystal that really has none."], "caution": "Some of these results are doubtful; see the notes after them.", "values": {"electron_mass_mₑ": 3.9, "electron_masses_by_direction_mₑ": {"at 12° from [01−1]": 2.3, "at 23° from [1−10]": 5.1, "at 19° from [111]": 7.9}, "electron_mass_within_layers_mₑ": 3.5, "electron_density_of_states_mass_mₑ": 3.6, "effective_density_of_conduction_states_at_300_K_per_cm3": 1.7e+20, "conduction_bottom_at": "zone-boundary point k = (0, 0.5, −0.5)", "distance_to_the_next_conduction_band_of_its_spin_eV": 1.1, "distance_to_the_conduction_bottom_of_the_other_spin_eV": 0.02, "hole_mass_mₑ": 29, "hole_masses_by_direction_mₑ": {"at 6° from [01−1]": 14, "at 14° from [111]": 34, "at 22° from a": "over 50"}, "hole_mass_within_layers_mₑ": 20, "hole_density_of_states_mass_mₑ": 12, "effective_density_of_valence_states_at_300_K_per_cm3": 1e+21, "valence_top_at": "zone-boundary point k = (0.5, 0.5, 0)", "distance_to_the_next_valence_band_of_its_spin_eV": 0.18, "distance_to_the_valence_top_of_the_other_spin_eV": 1.8}, "structure": {"cell": {"a": 6.893, "b": 7.869, "c": 8.135, "alpha": 93.4, "beta": 109.57, "gamma": 87.85}, "sites": [["N", "2i", 0.0023, 0.1905, 0.8024], ["H", "2i", 0.128, 0.7692, 0.6283], ["H", "2i", 0.1245, 0.3757, 0.9958], ["H", "2i", 0.1276, 0.5972, 0.8002], ["H", "2i", 0.1264, 0.9723, 0.412], ["H", "2i", 0.3428, 0.868, 0.9012], ["H", "2i", 0.3866, 0.9336, 0.0928], ["Mn", "1a", 0, 0, 0], ["C", "2i", 0.0009, 0.436, 0.5632], ["C", "2i", 0.0695, 0.7289, 0.4917], ["C", "2i", 0.0677, 0.8454, 0.3702], ["C", "2i", 0.0703, 0.3484, 0.8561], ["C", "2i", 0.0717, 0.4731, 0.7437], ["C", "2i", 0.3676, 0.1977, 0.267], ["C", "2i", 0.4343, 0.3548, 0.3871], ["C", "2i", 0.4616, 0.3518, 0.5635], ["C", "2i", 0.4738, 0.5056, 0.3254], ["O", "2i", 0.1779, 0.1673, 0.2147], ["O", "2i", 0.285, 0.8703, 0.9959], ["O", "2i", 0.5049, 0.1115, 0.2307], ["F", "2i", 0.4258, 0.2083, 0.6282], ["F", "2i", 0.4511, 0.5137, 0.1561]], "relaxed_in": "r²SCAN+rVV10", "starting_structure": "a measured one from the Crystallography Open Database"}, "ground_state": {"method": "r²SCAN+rVV10", "program": "dft", "energy_above_hull_meV_per_atom": 283, "magnetic_order": "ferromagnetic", "kind_of_order_is_decided_in_this_method": false}, "notes_on_the_results": {"notes": ["Holes, whose edge lies at the zone-boundary point k = (0.5, 0.5, 0): 13.7 mₑ at 6° from [01−1], 34.1 at 14° from [111] and 550 at 22° from a, with a harmonic mean of 28.9. Within the layers the mass runs from 13.8 mₑ at 6° from [01−1] to 34.4 at 13° from [111], with a harmonic mean of 19.6. Their density-of-states mass, that of one band with both spins which would hold as many carriers as all their valleys do, is 12.0 mₑ. At the edge's own wavevector, the next band of its spin lies 0.23 eV lower. Among the states within 0.1 eV of the edge, that vertical distance falls to about 0.18 eV. The other spin's edge lies about 1.80 eV lower.", "The gap of these bands, 1.26 eV, is well under HSE06's, 2.83, so their edges may be other states than the real ones, or have other shapes.", "The remaining notes are on the crystal's structure and ground state.", "Its volume ends 10% smaller than in the measured structure from which it began. The calculation leaves out thermal and zero-point expansion.", "The magnetic order is undecided, since the lowest states are too close to rank with confidence."]}, "run_times": {"this_property": ["r²SCAN+rVV10 single point with band energies, 6 runs (43 atoms, 120 k-points, spin-polarised): from 35 s (bands at 1 k-point) to 98 s (bands at 320 k-points) on 16 vCPUs (AMD EPYC), summing to 7.6 min.", "BoltzTraP2, band interpolation and Boltzmann transport (43 atoms, 4 bands, 462 irreducible k-points): 6 s on 4 vCPUs (Intel Xeon).", "Together these used 2.0 vCPU-hours."]}}